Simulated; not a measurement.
{"formula": "Sc4Ga3Sn", "space_group": "Pmm2", "property": "optical response and colour of a metal", "method": {"name": "r²SCAN", "program": "dft", "known_error": "In our tests on 21 metals, its reflectance near 633 nm missed the measured one by 4 percentage points in the median, but by 19 to 28 in copper, TiN and AuAl₂, and in an earlier test by 38 in VN."}, "notes": ["The spectrum is that of independent particles, without local fields or spin–orbit coupling. The free electrons' damping isn't calculated, but taken as 0.1 eV. The transitions between bands are smeared by 0.1 eV, and their lifetimes, which would smooth peaks and dips, are left out.", "A reflectance is a flat surface's at normal incidence, and the colour is that of its mirror reflection in daylight. They and ε are means over polarisations. The film is free-standing and has that mean ε, and the sunlight is AM1.5G. The sphere is far smaller than the wavelength, and a value for a range is a mean over photon energy.", "The lowest plasmon is taken as the first energy at which ε₁ rises through zero with an ε₂ under 2, or under 5 if that zero is sharp. The strongest peak of energy loss can lie far higher. Over 8 eV ε₁ often grazes zero, so the plasmon can be many eV wide, and another zero could have counted. Its energy hasn't been tested against measurement."], "values": {"unscreened_plasma_energy_of_free_electrons_eV": 3.11, "least_unscreened_plasma_energy_over_polarisations_eV": 2.55, "polarisation_of_plasmon_and_onset": "along a", "lowest_plasmon_eV": 14.09, "interband_onset_eV": null, "reflectance_percent": {"450 nm": 43, "550 nm": 45, "633 nm": 48, "650 nm": 48}, "permittivity_at_633_nm": {"ε1": 1.1, "ε2": 14}, "interband_ε2": {"0.5 eV": 45, "0.75 eV": 28, "1 eV": 23, "1.25 eV": 16, "1.5 eV": 18, "2 eV": 14, "3 eV": 10, "5 eV": 13}, "colour_CIELAB": {"L*": 73, "a*": 2, "b*": 3, "C*": 4}, "sunlight_absorbed_by_an_opaque_piece_percent": 50, "daylight_through_a_10_nm_film_percent": 33, "width_of_hyperbolic_range_eV": 0.0, "absorption_of_a_small_sphere_in_water_um2_per_um3": {"400 to 700 nm": 18, "700 to 1350 nm": 7.4}, "mean_interband_ε2_from_800_to_2500_nm": 24}, "structure": {"cell": {"a": 3.927, "b": 4.121, "c": 10.338}, "sites": [["Sc", "1a", 0, 0, 0], ["Sc", "1b", 0, 0.5, 0.4906], ["Sc", "1c", 0.5, 0, 0.7125], ["Sc", "1d", 0.5, 0.5, 0.2279], ["Ga", "1a", 0, 0, 0.2771], ["Ga", "1b", 0, 0.5, 0.7613], ["Ga", "1c", 0.5, 0, 0.4365], ["Sn", "1d", 0.5, 0.5, 0.9406]], "relaxed_in": "r²SCAN", "starting_structure": "a calculated one from the Alexandria database"}, "ground_state": {"method": "r²SCAN", "program": "dft", "energy_above_hull_meV_per_atom": 27, "magnetic_order": "none"}, "notes_on_the_results": {"notes": ["The free electrons' plasma energy is 3.11 eV (3.9 along a, 2.7 along b and 2.6 along c). The plasmon is given for light polarised along a, where the crystal conducts best. That polarisation's ε₁ first rises through zero at 1.73 eV, but with an ε₂ of 12 that is too damped to count as a plasmon. The lowest zero that is sharp, or has little loss, is the plasmon at 14.09 eV.", "Up to 8 eV, the mean ε₂ of the transitions between bands has a local peak of 13 at 5.0 eV. For light polarised along a, the ε₂ of the transitions between bands is already over 1 at 0.3 eV, the lowest energy that is looked at, so no onset is given. A clear window, in which it stays under 1 just above the plasmon, is looked for only where the plasmon lies under 5 eV.", "At 633 nm, by axis, ε is 2.6 + 12i along a, 7.5 + 13i along b and −6.9 + 18i along c. Depending on the polarisation, it reflects 42% along a, 41% along b and 61% along c, a contrast of 20 points.", "Between 0.5 and 5 eV, a small sphere of it in water absorbs with its most prominent peak at 3.40 eV, where its cross-section for each volume is 30 μm² per μm³ and ε is 1.9 + 7.1i for the polarisation that absorbs most. By 5 eV that cross-section has risen further, to 39. The sphere's plasmon needs ε₁ near −3.5 and a small ε₂.", "From 1.80 eV to 2.49 eV, ε₁ is negative for one polarisation and positive for another, and that is the widest of several such stretches. But to count as hyperbolic it has to be larger in size than ε₂ in both, and no such range is 0.05 eV wide. Within that stretch it comes nearest at 1.96 eV, where ε is 2.6 + 12i along a, 7.5 + 13i along b and −6.9 + 18i along c."]}, "run_times": {"this_property": ["r²SCAN single point with independent-particle optics (8 atoms, 336 k-points, 168-point k-mesh for the optics, 119 bands, k·p interpolation between the k-points): 2.0 min on 4 vCPUs (AMD EPYC)."]}}